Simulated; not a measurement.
{"formula": "RaFe2I8", "space_group": "P-1", "property": "altermagnetism and spin splitting", "method": {"name": "r²SCAN+U+rVV10 (U = 2.5 eV on Fe)", "program": "dft", "known_error": "Its classing of a given order agreed with a second analysis for all 137 antiferromagnets in our tests, so it is as sure as the calculated order and structure."}, "notes": ["These values belong to the calculated collinear order, which may well not be the real one, and another order would have others.", "The values leave out spin–orbit coupling.", "The remaining notes are on the crystal's structure and ground state.", "Nearly all the compounds of Ra from which the hull is built are copies of like elements' compounds, so a missing competing phase is likelier than usual.", "In our tests on five chlorides and bromides, the gap in r²SCAN with a U was up to 1.5 eV too narrow.", "With spin–orbit coupling a gap in r²SCAN+U+rVV10 is usually too narrow, so it needn't be nearer the real one than the gap without.", "r²SCAN+U+rVV10 can choose the wrong magnetic order, or give one to a crystal that really has none."], "caution": "The crystal's structure or ground state is in some doubt; see the notes after the results.", "structure": {"cell": {"a": 7.795, "b": 8.05, "c": 8.479, "alpha": 73.34, "beta": 88.63, "gamma": 74.3}, "sites": [["Ra", "1a", 0, 0, 0], ["Fe", "2i", 0.3421, 0.3738, 0.8065], ["I", "2i", 0.184, 0.7121, 0.7377], ["I", "2i", 0.1922, 0.2343, 0.6313], ["I", "2i", 0.3335, 0.2041, 0.1099], ["I", "2i", 0.3356, 0.6486, 0.2768]], "relaxed_in": "r²SCAN+U+rVV10 (U = 2.5 eV on Fe)", "starting_structure": "a guess, made by putting other elements into another crystal's structure, with its cell estimated from like compounds, by learned potentials and a fit to DFT's volumes"}, "values": {"is_altermagnet": false, "largest_spin_moment_within_a_sphere_μB": 3.83}, "ground_state": {"method": "r²SCAN+U+rVV10", "program": "dft", "energy_above_hull_meV_per_atom": 89, "magnetic_order": "antiferromagnetic"}, "notes_on_the_results": {"notes": ["In the calculated order, spins are parallel out to 5.28 Å, and opposed in all of the Fe–Fe pairs at 5.77 Å and in all at 5.84 Å. The real crystal's pattern can be another.", "It isn't an altermagnet, since a translation takes one spin's atoms to the other's, which makes the two spins' bands the same at every k-point. None of the orders that were searched is one.", "The remaining notes are on the crystal's structure and ground state.", "The crystal's relaxation began in space group C2/m with 11 atoms in the primitive cell, and didn't keep that symmetry.", "The pattern of the opposed spins is in doubt, since the order that was lowest in rougher runs seems to lack a change of structure by which the ground state gained.", "The ground state's band edges weren't searched for again with spin–orbit coupling, so its gap with that may be too wide."]}}